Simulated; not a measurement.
{"formula": "TaMnP", "space_group": "P-62m", "property": "relaxed structure and formation energy", "method": {"name": "r²SCAN", "program": "dft", "known_error": "On magnetic metals in our tests, it missed measured formation enthalpies by 0.08 eV per atom and volumes by 2% on average. Its competing phases and elements may have used any of our builds. Put on one zero, their energies agreed within 0.13 meV per atom in nine of ten, but about one magnetic run in fifty ended in another state."}, "notes": ["A learned potential took the relaxation's first steps, and DFT finished it. No distortion of lower symmetry was looked for, except any that an order of spins or orbitals brings, so the crystal may be unstable against one.", "The values with spin–orbit coupling rest on a further run, with no atom moved and the spins started along c. All the others leave it out.", "The hull is built from a list of measured and predicted phases of these elements, in the same method. Most of those were relaxed by a learned potential and then loosely by DFT, which in a few left the potential's cell as it was.", "In our tests the cohesive energies of 22 transition metals missed by 0.4 eV per atom on average, and a compound carries its elements' errors in proportion.", "The states at the Fermi level are averaged over about 0.1 eV.", "A label such as P1 counts that element's sites, in the structure's order.", "The formation energy is relative to bcc Ta, antiferromagnetic δ-Mn (lower in r²SCAN than its usual form) and black P (measured enthalpies usually start from red P or else from white P, which lies higher).", "r²SCAN can give a metal moments that are too large, or that the real one lacks, and can choose the wrong order."], "caution": "Some of these results are doubtful; see the notes after them.", "values": {"formation_energy_eV_per_atom": -0.748, "energy_above_hull_meV_per_atom": 32, "cohesive_energy_eV_per_atom": 5.6, "band_gap_eV": 0.0, "states_at_fermi_level_per_eV_per_atom": 0.42, "unenhanced_sommerfeld_coefficient_mJ_per_K2_per_mol_of_atoms": 0.99, "density_g_per_cm3": 11.1, "volume_Å3_per_atom": 13.3, "magnetic_order": "ferrimagnetic", "kind_of_order_is_decided_in_this_method": true, "net_moment_μB_per_formula_unit": 0.72, "formation_energy_with_spin_orbit_eV_per_atom": -0.745, "band_gap_with_spin_orbit_eV": 0.0, "states_at_fermi_level_with_spin_orbit_per_eV_per_atom": 0.42, "dimensions_of_bonding": 3, "is_polar": false, "nearest_neighbours_Å": {"Mn–P": 2.35, "Ta–P": 2.58}, "neighbours": {"Ta": "5 P at 2.58 Å, 6 Mn (2 at 2.76 and 4 at 2.84 Å) and 4 Ta at 3.31 Å", "Mn": "4 P (2 at 2.35 and 2 at 2.41 Å), 2 Mn at 2.74 Å and 6 Ta (2 at 2.76 and 4 at 2.84 Å) [MnP₄ tetrahedron, angles 95 to 116°]", "P1": "6 Mn at 2.35 Å and 3 Ta at 2.58 Å [PMn₆Ta₃ tricapped trigonal prism]", "P2": "3 Mn at 2.41 Å and 6 Ta at 2.58 Å [PMn₃Ta₆ tricapped trigonal prism]"}, "lowest_mixture_of_other_formulas": [{"formula": "Ta5Mn4P4", "space_group": "I4/m", "share_of_atoms": 0.722, "formation_energy_eV_per_atom": -0.714, "structure_is_by_analogy": true}, {"formula": "Mn2P", "space_group": "Pnma", "share_of_atoms": 0.167, "formation_energy_eV_per_atom": -0.553, "structure_is_by_analogy": true}, {"formula": "TaP", "space_group": "I4_1md", "share_of_atoms": 0.111, "formation_energy_eV_per_atom": -1.028, "structure_is_from": "the Materials Project"}], "energy_above_that_mixture_meV_per_atom": -25}, "structure": {"cell": {"a": 6.315, "c": 3.467}, "sites": [["Ta", "3f", 0.4085, 0, 0], ["Mn", "3g", 0.7493, 0, 0.5], ["P", "1a", 0, 0, 0], ["P", "2d", "1/3", "2/3", 0.5]], "relaxed_in": "r²SCAN", "before_relaxation": {"source": "a calculated one from the Open Quantum Materials Database", "space_group": "P-62m", "cell": {"a": 6.123, "c": 3.593}, "sites": [["Ta", "3f", 0.4141, 0, 0], ["Mn", "3g", 0.7573, 0, 0.5], ["P", "1a", 0, 0, 0], ["P", "2d", "1/3", "2/3", 0.5]]}}, "notes_on_the_results": {"notes": ["Through its 5 P, Ta shares edges with 6 Ta and 6 Mn, and corners with 10 Ta (Ta–P–Ta 120 to 137°) and 6 Mn. Through its 4 P, Mn shares edges with 6 Ta and 2 Mn, and corners with 6 Ta and 10 Mn (Mn–P–Mn 95 to 141°).", "The crystal lies 32 meV per atom above another structure of this formula, one from the Materials Project in space group Pnma. That structure has a formation energy of −0.780 eV per atom and 13.2 Å³ per atom, and is listed with 12 atoms in its primitive cell. On its own mesh of k-points, that structure's gap is zero in r²SCAN (a full calculation may find another magnetic order, and a gap that differs by about 1 eV). The Materials Project or the COD lists a sample in that space group.", "The Mn₂P in the mixture lies 18 meV per atom below a measured form, which is in space group P-62m (COD 1539073).", "A non-collinear magnetic order, of which none was calculated, is likely to be lower.", "In its magnetic order, a distortion shifts atoms by up to 0.02 Å, which is averaged out in the structure that is given."]}, "run_times": {"relaxation_and_ground_state": ["The learned potential PET-OMat, first guess at the structure, which DFT may not use (9 atoms): 7 s on 4 vCPUs (Intel Xeon).", "r²SCAN single point, 14 runs: from 10 s (9 atoms, 360 k-points, light settings) to 47 s (18 atoms, 180 k-points, spin-polarised, light settings) on 4 vCPUs, summing to 5.9 min.", "r²SCAN single point, 11 runs (spin-polarised): from 14 s (18 atoms, 135 k-points, light settings) to 50 s (18 atoms, 480 k-points) on 16 vCPUs, summing to 4.7 min.", "r²SCAN relaxation, 8 runs (spin-polarised): from 11 s (9 atoms, 396 k-points, 7 steps) to 65 s (18 atoms, 6×6×6 k-mesh, 8 steps) on 16 vCPUs, summing to 4.7 min.", "r²SCAN relaxation (9 atoms, 396 k-points, 7 steps): 24 s on 4 vCPUs (Intel Xeon).", "r²SCAN single point with band energies (9 atoms, 960 k-points, bands at 304 k-points, spin-polarised): 49 s on 16 vCPUs (Intel Xeon).", "r²SCAN single point with density of states (9 atoms, 150 k-points, 1,200-point k-mesh for the density of states, spin-polarised): 12 s on 16 vCPUs (Intel Xeon).", "r²SCAN+SOC single point with density of states (9 atoms, 150 k-points, 1,200-point k-mesh for the density of states): 41 s on 16 vCPUs (Intel Xeon).", "Together these used 3.4 vCPU-hours."]}}